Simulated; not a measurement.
{"formula": "MoO3", "space_group": "Pc", "property": "large polarons", "method": {"name": "r²SCAN+rVV10, by Fröhlich's model and Feynman's solution of it, from the band masses, the Born charges and the vibrations at Γ, with the response to a field in r²SCAN", "program": "dft", "known_error": "In our tests on six simple semiconductors and halides, the electrons' coupling lay within 20% of the value that follows from measurements in five (listed by Devreese, arXiv:cond-mat/0004497) and was half of it in CuCl (whose measured phonon we took from memory), and holes, edges of d or f bands and compounds of Pb, Bi or Po weren't tested."}, "notes": ["Masses are in electron masses, at the polar phonons' energy from each band edge, and α is the Fröhlich coupling. The model leaves out short-range forces, which can trap a carrier whatever its α.", "Here k is in the reciprocal vectors of the cell that is given.", "The remaining notes are on the crystal's structure and ground state.", "The gap in r²SCAN+rVV10 is typically 20 to 30% too narrow, by our tests."], "caution": "Some of these results are doubtful; see the notes after them.", "structure": {"cell": {"a": 8.181, "b": 4.887, "c": 5.328, "beta": 108.12}, "sites": [["Mo", "2a", 0, 0.2286, 0], ["Mo", "2a", 0.5009, 0.2693, 0.7111], ["O", "2a", 0.1972, 0.0832, 0.0931], ["O", "2a", 0.3978, 0.507, 0.939], ["O", "2a", 0.5168, 0.0232, 1.016], ["O", "2a", 0.7051, 0.3889, 0.8134], ["O", "2a", 0.8939, 0.0226, 0.1845], ["O", "2a", 1.023, 0.4658, 0.7001]], "relaxed_in": "r²SCAN+rVV10", "starting_structure": "a calculated one from the Materials Project"}, "values": {"electron_frohlich_coupling": 2.56, "electron_polaron_binding_meV": 183, "electron_polaron_mass_m_e": 2.4, "hole_frohlich_coupling": 3.84, "hole_polaron_binding_meV": 281, "hole_polaron_mass_m_e": 9.5, "mean_longitudinal_polar_phonon_meV": 73}, "ground_state": {"method": "r²SCAN+rVV10", "program": "dft", "energy_above_hull_meV_per_atom": 81, "magnetic_order": "none"}, "notes_on_the_results": {"notes": ["ε∞ is 5.52 and ε₀ is 31.9, and 1/ε∞ − 1/ε₀, as a mean over directions, is 0.143. The longitudinal polar modes that screen most lie between 32 and 124 meV. One mean stands for them only roughly.", "Electrons, at Γ: the conductivity mass is 1.1, and α uses ⟨√m⟩² = 1.5. Summed over the polar modes, α is 2.56, and with a mean phonon of 69 meV the length √(ħ/2mω) is 6.1 Å. The polaron is bound by 183 meV, and its mass is 2.4. With the band's anisotropy, the coupling adds to the polaron's mass, to first order, as α = 3.55 would in a round band. By direction and band, the masses run from about 0.55 to 36 or more, so one mass stands for them only roughly. Many carriers would lie further from the edge than the band was followed, so the conductivity mass and the polaron's mass are rough.", "Holes, at the zone-boundary point k = (0.5, 0, 0): the conductivity mass is 2.5, and α uses ⟨√m⟩² = 3.4. Summed over the polar modes, α is 3.84, and with a mean phonon of 69 meV the length √(ħ/2mω) is 4.0 Å. The polaron is bound by 281 meV, and its mass is 9.5. With the band's anisotropy, the coupling adds to the polaron's mass, to first order, as α = 5.22 would in a round band. By direction and band, the masses run from about 1.4 to 65 or more, so one mass stands for them only roughly. So heavy a carrier, with so short a length, may really be a small polaron, which this model doesn't describe. Many carriers would lie further from the edge than the band was followed, so the conductivity mass and the polaron's mass are rough.", "Each band within 0.12 eV of an edge is calculated out to 0.4 Å⁻¹ from it, and interpolated smoothly between the calculated directions. The conductivity mass is from the carriers' mean squared speed in those bands, by Boltzmann's weights. Their kT is set to two fifths of the phonons' energy, so that a parabolic band's current would be carried at that energy.", "For the coupling and the range of masses, a band is taken as a parabola in each direction, which understates α and the polaron's mass where it flattens further out. Where it doesn't reach the phonons' energy, the parabola is fitted where it comes nearest to that, and is rough. In the coupling, a split-off band counts by its Boltzmann factor at 300 K, or is left out if it's over 0.04 eV away and flat in some direction. A polaron's mass is the conductivity mass times the factor that Feynman's whole solution gives for the ellipsoid that best fits its band.", "In this method a strain lowers the structure's energy, so it is mechanically unstable, and these values are for it undistorted.", "With so narrow a calculated gap, ε∞ and a light band's mass can be far off, and the polarons' values with them.", "The remaining notes are on the crystal's structure and ground state.", "The crystal's relaxation moved far from the starting structure.", "Started from a learned potential's guess instead, DFT relaxes the crystal into another form, with space group Pc and 12.95 Å³ per atom, which is 64 meV per atom lower.", "The crystal lies 81 meV per atom above another structure of this formula, in space group P2_1/c.", "Another structure of this formula, a measured one (COD 9014987) in space group Pnma, lies 57 meV per atom below the crystal."]}, "run_times": {"this_property": ["r²SCAN+rVV10 finite-difference Γ-point phonons with their ground state (16 atoms, 120 k-points): 8.1 min on 16 vCPUs (Intel Xeon).", "r²SCAN DFPT permittivity and Born charges with their ground state (16 atoms, 120 k-points, further k-points of its own for the field's response): 2.2 min on 16 vCPUs (Intel Xeon).", "r²SCAN+rVV10 single point with band energies, 2 runs (16 atoms, 48 k-points, bands at 105 k-points): 9 to 19 s each on 16 vCPUs.", "r²SCAN+rVV10 single point with band energies (16 atoms, 48 k-points, bands at 338 k-points): 2.1 min on 4 vCPUs (Intel Xeon).", "Together these used 3.0 vCPU-hours."]}}